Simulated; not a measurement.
{"formula": "Nb5Ge3", "space_group": "I4/mcm", "property": "plasma frequency and Fermi velocity", "method": {"name": "r²SCAN", "program": "The DFT code and BoltzTraP2 26.3.1", "known_error": "In our tests on 28 metals, its plasma frequencies missed the measured ones by 13% in the median and were mostly too high, most of all in the magnets Fe and FeSn, at 1.7 and 2.6 times the measured."}, "notes": ["BoltzTraP2 interpolated the bands from 1380 irreducible k-points. The sums over the Fermi surface are at 300 K, without spin–orbit coupling. The plasma frequency is Drude's, unscreened. All electrons are taken to have one mean free path λ, which isn't calculated. Correlations that make electrons heavier are left out."], "caution": "The crystal's structure or ground state is in some doubt; see the notes after the results.", "values": {"plasma_frequency_eV": 2.78, "rms_fermi_velocity_1e5_m_per_s": 3.29, "resistivity_times_mean_free_path_1e-16_ohm_m2": 22.8, "lowest_plasma_frequency_eV": 2.75, "highest_plasma_frequency_eV": 2.79, "resistivity_times_mean_free_path_along_best_axis_1e-16_ohm_m2": 21.3, "resistivity_times_mean_free_path_along_worst_axis_1e-16_ohm_m2": 26.3}, "structure": {"cell": {"a": 10.188, "c": 5.138}, "sites": [["Nb", "4b", 0, 0.5, 0.25], ["Nb", "16k", 0.0758, 0.2222, 0], ["Ge", "4a", 0, 0, 0.25], ["Ge", "8h", 0.1654, 0.6654, 0]], "relaxed_in": "r²SCAN", "starting_structure": "a calculated one from the Materials Project"}, "ground_state": {"method": "r²SCAN", "program": "dft", "energy_above_hull_meV_per_atom": 13, "magnetic_order": "none"}, "notes_on_the_results": {"notes": ["The plasma frequency is 2.79 eV in the ab plane and 2.75 along c, with a root mean square of 2.78.", "The resistivity times λ is 21.3 × 10⁻¹⁶ Ω m² in the ab plane and 26.3 along c, with a harmonic mean of 22.8.", "The remaining notes are on the crystal's structure and ground state.", "The crystal lies 13 meV per atom above another structure of this formula, one from Alexandria in space group I4/mcm too but with its atoms arranged differently."]}, "run_times": {"this_property": ["r²SCAN single point with band energies, 10 runs (16 atoms, 160 k-points): from 6 s (bands at 42 k-points) to 97 s (bands at 560 k-points) on 16 vCPUs (AMD EPYC), summing to 6.9 min.", "BoltzTraP2, band interpolation and Boltzmann transport, 5 runs (16 atoms, 9 bands): from 3 s (42 irreducible k-points) to 15 s (1,380 irreducible k-points) on 4 vCPUs (AMD EPYC), summing to 29 s.", "Together these used 1.9 vCPU-hours."]}}